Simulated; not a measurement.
{"formula": "Dy2O2(CN2)", "space_group": "P-3m1", "property": "relaxed structure and formation energy", "method": {"name": "r²SCAN", "program": "our DFT code", "known_error": "On compounds of trivalent lanthanides with 4f in the core in our tests, it missed measured volumes by 1.5% and five formation enthalpies by 0.1 eV per atom on average. Its competing phases and elements may have used any of our builds. Put on one zero, their energies agreed within 0.13 meV per atom in nine of ten, but about one magnetic run in fifty ended in another state."}, "notes": ["A learned potential took the relaxation's first steps, and DFT finished it. No distortion of lower symmetry was looked for, except any that an order of spins or orbitals brings, so the crystal may be unstable against one.", "The hull is built from a list of measured and predicted phases of these elements, in the same method. Most of those were relaxed by a learned potential and then loosely by DFT, which in a few left the potential's cell as it was.", "Dy is calculated as trivalent, with its 4f electrons held in the core, so their moment and levels are left out. Its PAW file is pslibrary's, regenerated with an added f projector that was set by agreement with VASP.", "Holding 4f in the core leaves false steps in formation energy from one lanthanide to the next. In our tests against measurement, and relative to La₂O₃, the sesquioxides in plain r²SCAN are bound too weakly by 0.4 eV for each Pr, 0.25 for Nd and 0.1 for Sm, and too strongly by up to 0.1 for Tb to Er and 0.2 for Tm. Gd's and Lu's, with 4f in the valence, are 0.15 and 0.2 too weak on that scale. The steps are smaller in alloys. The energy above the hull mostly cancels these steps. A frozen 4f shell overstates the lanthanides' contraction. In our r²SCAN tests against measured cells, insulators' volumes were typically 2% too large with Pr or Nd and 1 to 2% too small with Dy to Tm, against 0.5% too large with Y, La or Lu.", "The gap in r²SCAN is usually too narrow, but the 4f levels that are left out, above all Pr's and Tb's, can really lie inside a wide gap, and make the real one narrower still."], "caution": "Some of these results are doubtful; see the notes after them.", "values": {"formation_energy_eV_per_atom": -2.432, "energy_above_hull_meV_per_atom": 0, "band_gap_eV": 4.34, "gap_is_direct": true, "least_direct_gap_eV": 4.34, "density_g_per_cm3": 6.8, "volume_Å3_per_atom": 13.85, "magnetic_order_without_4f_moments": "none", "dimensions_of_bonding": 3, "is_polar": false, "nearest_neighbours_Å": {"C–N": 1.23, "Dy–O": 2.22}, "neighbours": {"Dy": "4 O (3 at 2.22 and 1 at 2.28 Å) and 3 N at 2.56 Å", "C": "2 N at 1.23 Å (180° apart)", "O": "4 Dy (3 at 2.22 and 1 at 2.28 Å)", "N": "1 C at 1.23 Å and 3 Dy at 2.56 Å"}, "shortest_distances_of_other_pairs_Å": {"Dy–Dy": 3.6}, "lowest_mixture_of_other_formulas": [{"formula": "Dy2(CN2)3", "space_group": "C2/m", "share_of_atoms": 0.524, "formation_energy_eV_per_atom": -0.948, "structure_is_by_analogy": true}, {"formula": "Dy2O3", "space_group": "Ia-3", "share_of_atoms": 0.476, "formation_energy_eV_per_atom": -3.911, "structure_is_from": "the Materials Project"}], "energy_above_that_mixture_meV_per_atom": -73}, "structure": {"cell": {"a": 3.705, "c": 8.156}, "sites": [["Dy", "2d", "1/3", "2/3", 0.3229], ["C", "1a", 0, 0, 0], ["O", "2d", "1/3", "2/3", 0.6026], ["N", "2c", 0, 0, 0.1504]], "relaxed_in": "r²SCAN", "before_relaxation": {"source": "a calculated one from the Materials Project", "space_group": "P-3m1", "cell": {"a": 3.737, "c": 8.201}, "sites": [["Dy", "2d", "1/3", "2/3", 0.3229], ["C", "1a", 0, 0, 0], ["O", "2d", "1/3", "2/3", 0.6028], ["N", "2c", 0, 0, 0.1507]]}}, "notes_on_the_results": {"notes": ["Through its 4 O and 3 N, Dy shares edges with 9 Dy. That count leaves out C.", "The formation energy is relative to hcp Dy (taken without spin, though weak 5d moments would lower that metal by about 20 meV per atom in r²SCAN with 4f frozen), graphite, O₂ molecules and N₂ molecules.", "Another structure of this formula, one built by analogy with a form of Y₂CO₂N₂, in space group P6_3/mmc, lies 1 meV per atom above the crystal, which counts as a tie, and has nearly the same volume.", "The relaxed crystal is itself among the listed phases, one from the Materials Project, and the Materials Project or the COD lists a sample in its space group.", "No moments survive from a start with parallel spins.", "The band gap is direct, at Γ. The valence bands are as high at a point near k = (0.06, 0, 0.1), to within 0.01 eV. Here k is in the reciprocal axes of the conventional cell."]}, "run_times": {"relaxation_and_ground_state": ["The learned potential PET-OMat, first guess at the structure, which DFT may not use (7 atoms): 10 s on 4 vCPUs (AMD EPYC).", "Our DFT code, r²SCAN single point, 2 runs (7 atoms): 5 s (108 k-points, spin-polarised) and 9 s (500 k-points) on 4 vCPUs (AMD EPYC).", "Our DFT code, r²SCAN relaxation (7 atoms, 108 k-points, 5 steps): 8 s on 4 vCPUs (AMD EPYC).", "Our DFT code, r²SCAN single point with band energies, 5 runs (7 atoms, 108 k-points): from 5 s (bands at 4 k-points) to 7 s (bands at 21 k-points) on 4 vCPUs (AMD EPYC), summing to 30 s.", "Together these used 4.1 vCPU-minutes."]}}